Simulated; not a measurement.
{"formula": "CeNi3", "space_group": "P6_3/mmc", "property": "magnetic ground state among collinear orders", "method": {"name": "r²SCAN", "program": "dft", "known_error": "On compounds of Ce, Yb and the actinides in our tests, it told rightly whether a magnet has a net moment or is an antiferromagnet in 29 of 41, and gave moments to 30 of 43 that have no magnetic order. Its competing phases and elements may have used any of our builds. Put on one zero, their energies agreed within 0.13 meV per atom in nine of ten, but about one magnetic run in fifty ended in another state."}, "notes": ["The moments are spins alone, and a site's is that within a sphere whose radius is about 0.4 of its atom's shortest bond.", "A label such as Ce1 counts that element's sites, in the structure's order.", "The polarisation is averaged over about 0.1 eV.", "r²SCAN leaves the 4f electron of trivalent Ce at the Fermi level, which can make an insulator a metal. A partly filled 4f shell has several states in r²SCAN, and a calculation can end in one that is up to 0.1 eV per atom above the lowest."], "caution": "Some of these results are doubtful; see the notes after them.", "structure": {"cell": {"a": 4.888, "c": 16.415}, "sites": [["Ce", "2c", "1/3", "2/3", 0.25], ["Ce", "4f", "1/3", "2/3", 0.0419], ["Ni", "2a", 0, 0, 0], ["Ni", "2b", 0, 0, 0.25], ["Ni", "2d", "1/3", "2/3", 0.75], ["Ni", "12k", 0.166, 0.332, 0.6272]], "relaxed_in": "r²SCAN", "starting_structure": "a measured one from the Crystallography Open Database"}, "values": {"magnetic_order": "ferromagnetic", "kind_of_order_is_decided_in_this_method": false, "net_moment_μB_per_formula_unit": 0.08, "magnetisation_T": 0.017, "site_moments_μB": {"Ce1": 0.25, "Ce2": 0.19, "Ni1": -0.04, "Ni2": -0.08, "Ni3": -0.09, "Ni4": -0.08}, "spin_polarisation_at_fermi_level_percent": 22, "list_of_orders": [{"order": "parallel spins", "energy_meV_per_magnetic_atom": 0}, {"order": "another order (0.2 μB on only 1/3 of the Ce)", "energy_meV_per_magnetic_atom": 0.1}, {"order": "parallel spins (0.2 μB on only 1/6 of the Ce)", "energy_meV_per_magnetic_atom": 0.1}, {"order": "no moments", "energy_meV_per_magnetic_atom": 0.3}]}, "measured": ["Measurements find no magnetic order (a Pauli paramagnet; quoted by Kwiecień and Chełkowska, Molecular Physics Reports, 2004)."], "ground_state": {"method": "r²SCAN", "program": "dft", "energy_above_hull_meV_per_atom": 0}, "notes_on_the_results": {"notes": ["By their coarse meshes of k-points, the list's energies can be several meV off.", "The magnetic order is undecided, since the lowest states are too close to rank with confidence. The values are for one of them. DFT often gives a metal weak moments that the real one lacks, so this one's may not be real.", "This is the lowest state found from 17 collinear starts. The list's distances and energies, per Ce, are from rougher runs with fewer k-points, on the structure relaxed from parallel spins. With the full k-points, and relaxed only where that promised a gain, the best other state lies 0.1 meV per Ce higher."]}}